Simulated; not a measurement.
{"formula": "TiNbSnN", "space_group": "P-6m2", "property": "electric field gradients and quadrupole couplings", "method": {"name": "r²SCAN", "program": "dft", "known_error": "In our tests on 74 crystals, 83 quadrupole couplings of various elements lay typically 10% from the measured ones, and within 25% four times in five, though small ones can be far off."}, "notes": ["The gradients are for atoms at rest. Vzz is the tensor's principal value of largest size. A coupling is the size of eQVzz/h, for the isotope's tabulated quadrupole moment Q (Stone, IAEA, INDC(NDS)-0833, 2021). A site's number counts its element's sites in the structure's order.", "Spin–orbit coupling is left out, which can move the gradients at and beside Sn. In our tests it moved some heavy elements' by next to nothing, and Bi's in Bi₂Se₃ by over half."], "caution": "Some of these results are doubtful; see the notes after them.", "structure": {"cell": {"a": 3.188, "c": 13.621}, "sites": [["Ti", "2g", 0, 0, 0.3305], ["Nb", "2h", "1/3", "2/3", 0.1705], ["Sn", "1a", 0, 0, 0], ["Sn", "1d", "1/3", "2/3", 0.5], ["N", "2i", "2/3", "1/3", 0.2598]], "relaxed_in": "r²SCAN", "starting_structure": "a calculated one from the Open Quantum Materials Database"}, "values": {"sites": {"Ti": {"Vzz_1e21_V_per_m2": 1.25, "asymmetry": 0.0, "isotope": "49Ti", "quadrupole_coupling_size_MHz": 7.48, "highest_NQR_line_MHz": 1.6}, "Nb": {"Vzz_1e21_V_per_m2": 1.61, "asymmetry": 0.0, "Vzz_axis": "along c", "isotope": "93Nb", "quadrupole_coupling_size_MHz": 12.4, "highest_NQR_line_MHz": 2.07}, "Sn1": {"Vzz_1e21_V_per_m2": -26.2, "asymmetry": 0.0}, "Sn2": {"Vzz_1e21_V_per_m2": -27.2, "asymmetry": 0.0}, "N": {"Vzz_1e21_V_per_m2": -0.21, "asymmetry": 0.0, "isotope": "14N", "quadrupole_coupling_size_MHz": 0.103, "highest_NQR_line_MHz": 0.077}}}, "ground_state": {"method": "r²SCAN", "program": "dft", "energy_above_hull_meV_per_atom": 132, "magnetic_order": "none"}, "notes_on_the_results": {"notes": ["By Löwdin's projections, Nb's d orbitals hold 4.27 electrons, and dxy + dx²−y² − (dxz + dyz)/2 − dz² is −0.09, with z along the axis of Vzz. These counts move charge from anions to cations, so they compare only between sites with like neighbours, and to about 0.03 electron. A positive imbalance makes Vzz more positive, but uneven p orbitals, which aren't counted, often outweigh it.", "At Ti, Sn1, Sn2 and N, a coarser mesh of k-points may change the gradient by up to a quarter, or by 0.04 × 10²¹ V/m² where it is small."]}, "run_times": {"this_property": ["r²SCAN single point with electric field gradients (8 atoms, 4,056 k-points): 10 s on 16 vCPUs (AMD EPYC).", "r²SCAN single point with electric field gradients (8 atoms, 2,000 k-points): 49 s on 4 vCPUs (Intel Xeon).", "r²SCAN single point (8 atoms, 1,024 k-points): 43 s on 4 vCPUs (Intel Xeon).", "Together these used 8.8 vCPU-minutes."]}}